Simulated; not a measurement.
{"formula": "As2Se2S", "space_group": "C2/m", "property": "point defect", "of": {"defect": "Co on As's site", "site": ["As", "4i", 0.2938, 0, 0.8689]}, "method": {"name": "r²SCAN+rVV10 supercell at one k-point, searched from several starting structures in PBEsol, corrected for its size, and set against HSE06's band edges", "program": "VASP 6.6.1, with our DFT code for the band edges and the permittivity, and pydefect 0.10.1 for the correction", "known_error": "Twenty-nine levels of Ti to Cu, nearly all in tetrahedral semiconductors, were 0.2 eV from measured ones on average, but both in gaps of over 3.5 eV were 0.8 too high; formation energies were 0.5 eV off for Schottky and Frenkel pairs, nearly all in halides, and a like calculation of neutral oxygen vacancies was 0.8 eV off."}, "notes": ["Charges from +4 to −4 were calculated, in a supercell of 50 atoms whose images lie 9.5 Å apart. There, at one mean-value k-point, away from Γ, VASP relaxed 47 defect structures with PBEsol, and then, with r²SCAN+rVV10, the best at each charge that the defect held. A relaxation stops, often at its first step in the second functional, once it is predicted to gain under 4 meV more in the first or 8 meV in the second, and that gain is counted. One that runs out of steps may have up to 50 meV left. The size correction (after Kumagai and Oba) uses a static permittivity of 11 to 180 by axis. Of two sites it is on the one that is lowest at a charge of 0, by 1.00 eV in PBEsol. Its other charges were started only there, and on another site its levels may differ."], "caution": "Some of these results are doubtful; see the notes after them.", "structure": {"cell": {"a": 13.73, "b": 3.672, "c": 9.455, "beta": 95.85}, "sites": [["As", "4i", 0.1076, 0, 0.4223], ["As", "4i", 0.2938, 0, 0.8689], ["Se", "4i", 0.2672, 0, 0.3302], ["Se", "4i", 0.4758, 0, 0.7204], ["S", "4i", 0.1431, 0, 0.9568]], "relaxed_in": "r²SCAN+rVV10", "starting_structure": "a calculated one, made by putting other elements into a structure from the Materials Project or the Crystallography Open Database and relaxing it with the learned potential PET-OMat"}, "values": {"host_band_gap_eV": 1.11, "stable_charges": [0, -1, -3, -4], "further_charges_may_be_stable": true, "transition_levels": [{"charges": "0/-1", "above_valence_band_eV": 0.71, "below_conduction_band_eV": 0.4}, {"charges": "-1/-3", "above_valence_band_eV": 0.88, "below_conduction_band_eV": 0.23}, {"charges": "-3/-4", "above_valence_band_eV": 0.94, "below_conduction_band_eV": 0.17}], "formation_energy_with_fermi_level_at_valence_band_top_eV": {"+4": 1.24, "+2": 1.12, "+1": 0.91, "0": 0.3, "-1": 1.0, "-2": 1.91, "-3": 2.76, "-4": 3.7}, "formation_energy_with_fermi_level_in_mid_gap_eV": 0.3, "growth_for_these_energies": {"favours_the_defect": "most", "chemical_potentials_from_elements_at_0_K_eV": {"Co": -1.17, "As": -0.21}, "in_equilibrium_with": ["the phases into which the crystal would decompose, in its place", "solid As₂Se₃ from the Materials Project", "solid As₂SeS₂ from our own calculations", "solid CoS₂ from the Materials Project", "solid CoAsS from the Materials Project"]}, "unpaired_electrons": {"0": 0, "-1": 3, "-3": 3, "-4": 0}}, "ground_state": {"method": "r²SCAN+rVV10", "program": "our DFT code", "energy_above_hull_meV_per_atom": 36, "magnetic_order": "none"}, "notes_on_the_results": {"notes": ["Aligned by the mean electrostatic potential, HSE06's valence-band top lies 0.15 eV below r²SCAN+rVV10's, and its conduction-band bottom 0.18 eV above r²SCAN+rVV10's, whose gap is 0.77 eV with the supercell's settings. Unless it is said below, a deep level stays put while those edges move, so its depth changes by that edge's shift.", "The level (−1/−3) takes more than one electron at once, but there the charge −2 lies 0.03 eV higher, so near that a negative U isn't shown.", "At a charge of 0, it has 3 S at 2.25 to 2.31 Å and 3 Se at 2.45 Å, where As had 3 S at 2.31 to 2.56 Å and 2 Se at 2.70 Å. At a charge of −1, with three unpaired electrons and 87% of the atoms' spin on one Co, it has 3 S at 2.39 to 2.46 Å and 3 Se at 2.62 to 2.67 Å, where As had 3 S at 2.31 to 2.56 Å and 2 Se at 2.70 Å. At a charge of −3, with three unpaired electrons and 85% of the atoms' spin on one Co, it has 3 S at 2.43 to 2.51 Å and 3 Se at 2.48 to 2.64 Å, where As had 3 S at 2.31 to 2.56 Å and 2 Se at 2.70 Å. At a charge of −4, it has 3 S at 2.27 to 2.31 Å and 3 Se at 2.34 to 2.47 Å, where As had 3 S at 2.31 to 2.56 Å and 2 Se at 2.70 Å.", "These energies put the crystal 36 meV per atom above its competing phases of other formulas, so it is taken as level with them, which narrows the chemical potentials' range or fixes them.", "Where Co has a partly filled d or f shell, its levels are less sure, since r²SCAN misplaces such a shell. At a charge of +2 a state with no unpaired electrons lay lowest in PBEsol, but had some of its charge in a band. So the one that was kept, with four unpaired electrons, may be an excited state, and that charge more stable than it seems. At a charge of +4 a state with no unpaired electrons lay lowest in PBEsol, but had some of its charge in a band. So the one that was kept, with four unpaired electrons, may be an excited state, and that charge more stable than it seems. At a charge of +3 a state with one unpaired electron lay lowest in PBEsol, but had some of its charge in a band. So the one that was kept, with five unpaired electrons, may be an excited state, and that charge more stable than it seems. That near the conduction-band bottom, and at so high a charge, (−1/−3) and (−3/−4) may not lie in the gap at all, given the error of the correction for the cell's size.", "With the Fermi level at the valence-band top, the formation energy is 1.46 eV at a charge of +3. By these runs that charge is never stable, and in a larger cell the defect may not keep it.", "With the Fermi level less than 0.19 eV below the conduction-band bottom its energy is below zero, so it would form until it had pushed the Fermi level back.", "At a charge of +4, +2 and +1, where it isn't stable, the last carriers may be the band's own, which only so small a cell holds near the defect. The level (−3/−4) lies inside r²SCAN's own conduction band, and would leave the gap if it moved with that edge to HSE06's. An electron that might trap itself beside it wasn't sought. Only the nearest neighbours are listed, so longer bonds may be left out.", "The remaining notes are on the crystal's structure and ground state.", "Another structure of this formula, one from our own calculations in space group P1, whose strongest bonds, judged by their lengths, form layers, lies 34 meV per atom below the crystal.", "At its size, the gap in r²SCAN+rVV10 is typically 20 to 40% too narrow, by our tests, and can be under half the real one."]}, "run_times": {"this_property": ["Our DFT code, r²SCAN single point, 2 runs (10 atoms): 9 s (40 k-points) and 16 s (160 k-points) on 4 vCPUs (AMD EPYC).", "Our DFT code, r²SCAN single point with band energies (10 atoms, 108 k-points, bands at 159 k-points): 14 s on 16 vCPUs (AMD EPYC).", "Our DFT code, r²SCAN single point with band energies, 4 runs (10 atoms): from 14 s (108 k-points, bands at 20 k-points) to 19 s (96 k-points, bands at 4 k-points) on 4 vCPUs (AMD EPYC), summing to 66 s.", "Our DFT code, HSE06 single point with band energies (10 atoms, 81 k-points, bands at 10 k-points): 3.9 min on 16 vCPUs (AMD EPYC).", "Our DFT code, r²SCAN DFPT Γ-point phonons, permittivity and Born charges with their ground state (10 atoms, 108 k-points, 525-point k-mesh for the density and further k-points of its own for the field's response): 4.3 min on 16 vCPUs (AMD EPYC).", "Our DFT code, r²SCAN DFPT Γ-point phonons with their ground state (10 atoms, 432 k-points): 2.0 min on 16 vCPUs (AMD EPYC).", "pydefect, finite-size charge corrections, 58 runs: 2 to 5 s each on 4 vCPUs, summing to 3.1 min.", "Its runs, timed or not, include those on the perfect crystal, and any on an element, but not those behind its hull of competing phases."]}}